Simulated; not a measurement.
{"formula": "Li2MnGe3O8", "space_group": "R-3m", "property": "relaxed structure and formation energy", "method": {"name": "r²SCAN+U (U = 1.7 eV on Mn)", "program": "dft", "known_error": "On oxides and halides with a U in our tests, it missed measured formation enthalpies by 0.03 eV per atom and volumes by 1% on average. Its competing phases and elements may have used any of our builds. Put on one zero, their energies agreed within 0.13 meV per atom in nine of ten, but about one magnetic run in fifty ended in another state."}, "notes": ["A learned potential took the relaxation's first steps, and DFT finished it. No distortion of lower symmetry was looked for, except any that an order of spins or orbitals brings, so the crystal may be unstable against one.", "The hull is built from a list of measured and predicted phases of these elements, in the same method. Most of those were relaxed by a learned potential and then loosely by DFT, which in a few left the potential's cell as it was.", "The energies of the metals with a U, and of O₂, F₂ and Cl₂, each have a shift that is fitted to measured formation enthalpies.", "A label such as O1 counts that element's sites, in the structure's order.", "The formation energy is relative to bcc Li, Mn's fitted energy, diamond Ge and O₂'s fitted energy.", "Its gap is called direct or indirect in the zone of the magnetic cell, which is twice as large as the crystal's primitive cell and folds its bands.", "In our tests on oxides of divalent Mn or Ni, the gap in r²SCAN with a U was mostly too narrow, by up to 1.8 eV.", "r²SCAN+U can choose the wrong magnetic order, or give one to a crystal that really has none."], "values": {"formation_energy_eV_per_atom": -2.044, "energy_above_hull_meV_per_atom": 38, "band_gap_eV": 1.85, "gap_is_direct": false, "least_direct_gap_eV": 1.89, "density_g_per_cm3": 4.74, "volume_Å3_per_atom": 10.38, "magnetic_order": "antiferromagnetic", "kind_of_order_is_decided_in_this_method": true, "net_moment_μB_per_formula_unit": 0.0, "dimensions_of_bonding": 3, "is_polar": false, "nearest_neighbours_Å": {"Ge–O": 1.89, "Li–O": 1.92, "Mn–O": 2.16}, "neighbours": {"Li": "4 O (3 at 1.92 and 1 at 2.32 Å) [LiO₄ tetrahedron, uneven bonds]", "Mn": "6 O at 2.16 Å [MnO₆ octahedron, angles 75 to 105°]", "Ge": "6 O (4 at 1.89 and 2 at 1.97 Å) [GeO₆ octahedron, angles 84 to 96°]", "O1": "3 Ge at 1.97 Å and 1 Li at 2.32 Å", "O2": "2 Ge at 1.89 Å, 1 Li at 1.92 Å and 1 Mn at 2.16 Å"}, "shortest_distances_of_other_pairs_Å": {"Ge–Ge": 2.87, "Mn–Ge": 3.04, "Li–Ge": 3.34, "Li–Mn": 3.42, "Li–Li": 3.43}, "lowest_mixture_of_other_formulas": [{"formula": "Li2GeO3", "space_group": "C2/c", "share_of_atoms": 0.429, "formation_energy_eV_per_atom": -2.207, "structure_is_by_analogy": true}, {"formula": "MnGeO3", "space_group": "C2/c", "share_of_atoms": 0.357, "formation_energy_eV_per_atom": -1.996, "structure_is_from": "the Materials Project"}, {"formula": "GeO2", "space_group": "P4_2/mnm", "share_of_atoms": 0.214, "formation_energy_eV_per_atom": -1.917, "structure_is_from": "the Materials Project"}], "energy_above_that_mixture_meV_per_atom": 25}, "structure": {"cell": {"a": 5.737, "c": 15.287}, "sites": [["Li", "6c", 0, 0, 0.3877], ["Mn", "3a", 0, 0, 0], ["Ge", "9d", 0.5, 0, 0.5], ["O", "6c", 0, 0, 0.2361], ["O", "18h", 0.1534, 0.8466, 0.1]], "relaxed_in": "r²SCAN+U (U = 1.7 eV on Mn)", "before_relaxation": {"source": "a calculated one, made by putting other elements into a structure from the Materials Project or the Crystallography Open Database and relaxing it with the learned potential PET-OMat", "space_group": "R-3m", "cell": {"a": 5.824, "c": 15.501}, "sites": [["Li", "6c", 0, 0, 0.3912], ["Mn", "3a", 0, 0, 0], ["Ge", "9d", 0.5, 0, 0.5], ["O", "6c", 0, 0, 0.2364], ["O", "18h", 0.1533, 0.8467, 0.0998]]}}, "notes_on_the_results": {"notes": ["Through its 4 O, Li shares corners with 3 Mn and 9 Ge. Through its 6 O, Mn shares edges with 6 Ge, and corners with 6 Li. Through its 6 O, Ge shares edges with 2 Mn and 4 Ge, and corners with 6 Li.", "The crystal lies 38 meV per atom above another structure of this formula, one built by analogy with a form of Li₂CoGe₃O₈, in space group P2_13. That structure has a formation energy of −2.082 eV per atom and 10.1 Å³ per atom, and is listed with 56 atoms in its primitive cell. On its own mesh of k-points, that structure's gap is 3.1 eV in r²SCAN+U (a full calculation may find another magnetic order, and a gap that differs by about 1 eV).", "The Li₂GeO₃ in the mixture lies 5 meV per atom below a measured form, which is in space group Cmc2_1 (COD 8103600).", "Occupations of the d shells' natural orbitals, out of 1 for each spin, with U = 1.7 eV on Mn: Mn, majority 1.00 × 4, 0.99 and minority 0.10 × 2, 0.03, 0.02 × 2."]}, "run_times": {"relaxation_and_ground_state": ["The learned potential PET-OMat, first guess at the structure, which DFT may not use (14 atoms): 13 s on 4 vCPUs (AMD EPYC).", "r²SCAN+U single point, 5 runs (spin-polarised): from 5 s (14 atoms, 4×4×4 k-mesh) to 19 s (14 atoms, 320 k-points) on 4 vCPUs, summing to 42 s.", "r²SCAN+U single point, 4 runs (spin-polarised): from 7 s (28 atoms, 32 k-points, light settings) to 13 s (28 atoms, 200 k-points) on 16 vCPUs (Intel Xeon), summing to 35 s.", "r²SCAN+U relaxation (14 atoms, 4×4×4 k-mesh, spin-polarised, 6 steps): 18 s on 4 vCPUs (Intel Xeon).", "r²SCAN+U single point with band energies, 2 runs (28 atoms, 200 k-points, spin-polarised): 17 s (bands at 19 k-points) and 18 s (bands at 39 k-points) on 16 vCPUs (Intel Xeon).", "Together these used 24 vCPU-minutes."]}}